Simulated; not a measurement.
{"property": "adsorption energy", "adsorbate": "NF3", "adsorbate_name": "nitrogen trifluoride", "adsorbate_formula": "F3N", "surface": "bare wurtzite ZnO(10-10)", "series": ["Adsorption of fluorinating gases on bare wurtzite ZnO(10-10), changing the gas", "Adsorption of the compounds MF3 on bare wurtzite ZnO(10-10), changing the central atom M", "Adsorption of NF3 on the bare nonpolar faces of hexagonal semiconductors, changing the compound", "Adsorption of NF3 on bare oxides, changing the oxide", "Adsorption of NF3 on wurtzite ZnO(10-10), changing how the surface is ended"], "definition": "The energy of the slab with one adsorbate, less those of the relaxed clean slab and the free adsorbate, so that a negative one means binding. It has no zero-point, thermal or spin–orbit term.", "method": "Plane-wave PAW DFT, with a dipole correction and Gaussian smearing of 0.01 eV, extrapolated to none. r²SCAN+rVV10 relaxed the slabs at a cutoff of 570 eV with the Γ point. rev-vdW-DF2, RPBE-D3, HSE06-D3 and ωB97M-V are self-consistent single points on those structures, at 510 eV (570 for ωB97M-V). D3 is the dftd3 library's, with zero damping for RPBE and Becke–Johnson damping for HSE06. The free adsorbate is in a box, at Γ. The DFT code's cutoffs are the middle of a smooth edge, and its single points have its search for lower electronic states. The slab's runs have no spin, and that with the adsorbate was tested for a magnetic state.", "slab": "The slab was cut from the bulk crystal, with 4 bilayers, of which the lowest 2 are held. Its back is bare and relaxed. Its cell has 64 Zn and 64 O, and one adsorbate on one side, which is 0.75 per nm².", "search": "The learned potential PET-MAD with D3 and another learned potential proposed poses from 208 starts and 48 further moves. DFT took a few steps in 13 trials, and went on to relax 5. The search was for the whole molecule, and didn't look for its reactions, whose products may lie much lower. Starts were put in contact, so a barrier may lie between the gas and a structure here.", "known_errors": "Against 25 measured energies of small molecules on bare MgO, TiO₂ and ZnO, r²SCAN+rVV10 passed our check. It missed them by 0.12 eV on average (20% of their mean), always binding too strongly, and changes between like cases by 0.08 eV (23%). The other methods' errors in the energies were 9% in rev-vdW-DF2, 17% in RPBE-D3, 24% in HSE06-D3 and 19% in ωB97M-V. None of those adsorbates had F, so this case counts as unchecked. In 76 adsorptions of molecules on silicon and, less often, its oxide and nitride, mostly weak ones, the mean differences from our values corrected to CCSD(T) were 8% (0.05 eV) for r²SCAN+rVV10, 10% for rev-vdW-DF2, 12% for ωB97M-V, 15% for RPBE-D3 and 17% for HSE06-D3. In 70 random cases, two searches that were at least as thorough as this one differed by over 0.05 eV in five (by up to 1.2 eV, or about 50%), and in a sixth only one of them found a minimum with the molecule whole. So a lower structure is missed in a few per cent or more. In 25 cases, 1.3 to 2 times the area moved the energy by 0.02 eV on average (1%), and 0.19 at most. In 27 cases on nine crystalline faces, a slab half as thick again moved it by 0.01 eV on average (1%) and 0.08 at most, but on rutile TiO₂(110) the thickness moved it by up to 0.3 eV (12%).", "adsorption_energy_eV": {"r²SCAN+rVV10": -0.42, "rev-vdW-DF2": -0.26, "RPBE-D3": -0.17, "HSE06-D3": -0.3, "ωB97M-V": -0.38}, "agreement": "The 5 functionals agree on the sign. They span 0.25 eV, or 60% of r²SCAN+rVV10's value.", "lower_product_from_another_start": {"about": "So in r²SCAN+rVV10 the whole adsorbate is at best metastable. The barrier to this wasn't calculated and may be high, and other products may lie lower.", "binding": "It is split into FN (bonded to the surface's O) and 2 × F (bonded to the surface's Zn). Within the adsorbate 2 F–N bonds opened. Within the slab 1 Zn–O bond opened and 1 Zn–O bond formed.", "energy_from_the_same_zero_eV": {"r²SCAN+rVV10": -2.95, "rev-vdW-DF2": -2.76, "RPBE-D3": -2.77, "HSE06-D3": -2.66, "ωB97M-V": -2.91}}, "in_r²SCAN+rVV10": {"geometry": {"about": "A bond here is a distance within 0.4 Å of the sum of two covalent radii, or 0.3 Å with H, and a partial one within about 0.7 Å.", "binding": "Its N is near enough to the surface's Zn for a long or partial bond.", "bonds_to_the_surface": {"adsorbate N (which had bonds to 3 F) to surface Zn (which had bonds to 3 O)": {"ang": [2.36], "bond_index_ICOBI": [0.09]}}, "height_of_its_lowest_N_over_the_outermost_O_ang": 1.92, "its_most_changed_bonds_free_and_adsorbed_ang": {"F–N": [[1.381, 1.367], [1.381, 1.367], [1.381, 1.372]]}, "angles_free_and_adsorbed_deg": {"at its bonded N": [[101.6, 101.6, 101.6], [102.7, 102.7, 103.5]]}, "largest_move_in_the_slab_but_for_H_ang": {"Zn": 0.1}, "shortest_distance_to_its_periodic_images_ang": 8.72}, "parts_of_the_energy_eV": {"straining_the_slab": 0.02, "straining_the_adsorbate": 0.02, "joining_the_two_in_those_shapes": -0.46}, "rVV10's_term_within_the_whole_eV": -0.18, "bader_charges_e": {"net_on_the_adsorbate's_atoms": 0.01, "at_its_closest_bonds_before_and_after": {"adsorbate N (which had bonds to 3 F)": [0.88, 0.83], "surface Zn (which had bonds to 3 O)": [1.25, 1.27]}}, "dipole_of_the_free_adsorbate_debye": 0.22, "shift_of_the_vacuum_level_on_adsorption_eV": -0.2, "vibrations": {"about": "Harmonic and unscaled. The slab is fixed. Modes against the surface are rough, and those under 100 cm⁻¹ aren't listed.", "free_per_cm": [1048, 856, 853, 647, 484, 484], "adsorbed_per_cm": [1065, 889, 878, 660, 497, 489, 111, 105], "change_of_zero_point_energy_on_adsorption_eV": 0.03}, "other_relaxed_structures": [{"binding": "No atom of it is within bonding distance of the surface, and it has no ordinary hydrogen bond.", "energy_from_the_same_zero_eV": -0.38}], "structure": {"about": "In Å, from the slab's nearest atom, with z along the outward normal.", "cell_ang": [[12.903, 0.0, 0.0], [0.0, 10.392, 0.0], [0.0, 0.0, 26.0]], "adsorbate": ["N 0.02 -0.91 2.18", "F -1.04 -1.68 2.56", "F 1.11 -1.67 2.52", "F 0.04 0.08 3.14"], "nearest_atoms_of_the_slab": ["Zn 0.00 0.00 0.00", "O 0.00 -3.33 0.25", "O 1.61 -0.78 -0.71", "Zn 1.62 -2.74 -0.58", "O -1.61 -0.78 -0.71", "O 0.00 1.84 0.25", "Zn -1.62 -2.74 -0.58", "O 3.22 -3.35 0.26", "O -3.22 -3.35 0.26", "Zn 3.23 0.04 -0.10", "Zn -3.23 0.04 -0.10"]}}, "orbital_levels_from_the_vacuum_eV": {"about": "A thin slab's edges differ from a thick crystal's, and may be those of either face. An empty level within 1.2 eV of the vacuum is left out.", "r²SCAN+rVV10": {"clean_slab_over_the_whole_zone": {"highest_filled": -5.9, "lowest_empty": -4.64}, "free_adsorbate": {"highest_filled": -9.03}, "with_the_adsorbate_on_the_mesh": {"highest_filled": -5.71, "lowest_empty": -4.43, "shares_of_those_on_the_adsorbate": [0.0, 0.0]}}, "HSE06": {"clean_slab_over_the_whole_zone": {"highest_filled": -6.7, "lowest_empty": -4.16}, "free_adsorbate": {"highest_filled": -10.1}, "with_the_adsorbate_on_the_mesh": {"highest_filled": -6.53, "lowest_empty": -3.97, "shares_of_those_on_the_adsorbate": [0.0, 0.0]}}}, "runs_below": "They are those on the slab with its adsorbate, and any that ran out of memory. The references' had like inputs, and are left out with their warnings. The first steps were stopped after six on purpose, which the DFT code can call a failure.", "run_times": ["relaxations with a learned potential, and not DFT (132 atoms): 26 s on one shared H100.", "search for poses with the learned potential PET-MAD-S 1.6.0 and D3 (132 atoms): 1,221 s on 16 vCPUs (AMD EPYC).", "r²SCAN+rVV10 first steps from several poses in the DFT code, 4 runs (132 atoms): 292 to 683 s each on 8 vCPUs (Intel Xeon).", "r²SCAN+rVV10 relaxation, 3 runs (132 atoms): 68 to 263 s each on 8 vCPUs (Intel Xeon).", "r²SCAN+rVV10 forces at displaced structures, for vibrations, in the DFT code (132 atoms): 1,462 s on 8 vCPUs (Intel Xeon).", "r²SCAN+rVV10 single point, 3 runs (132 atoms): 114 to 636 s each on 8 vCPUs (AMD EPYC, Intel Xeon).", "rev-vdW-DF2 and RPBE single points, 2 runs (132 atoms): 40 to 62 s each on 8 vCPUs (AMD EPYC, Intel Xeon).", "HSE06 single point, 2 runs (132 atoms): 516 to 547 s each on 8 vCPUs (Intel Xeon).", "ωB97M-V single point, 2 runs (132 atoms): 1,862 to 1,963 s each on 8 vCPUs (Intel Xeon)."]}